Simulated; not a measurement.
{"formula": "KOsONCl5", "space_group": "P2_1/m", "property": "relaxed structure and formation energy", "method": {"name": "r²SCAN+rVV10", "program": "dft", "known_error": "On layered crystals in our tests, it missed measured formation enthalpies by 0.08 eV per atom and volumes by 1.9% on average. Its competing phases and elements may have used any of our builds. Put on one zero, their energies agreed within 0.13 meV per atom in nine of ten, but about one magnetic run in fifty ended in another state."}, "notes": ["DFT took every step of the relaxation. No distortion of lower symmetry was looked for, except any that an order of spins or orbitals brings, so the crystal may be unstable against one.", "The values with spin–orbit coupling rest on a further run, with no atom moved and the spins started along c. All the others leave it out.", "The hull is built from a list of measured and predicted phases of these elements, in the same method. Most of those were relaxed by a learned potential and then loosely by DFT, which in a few left the potential's cell as it was.", "In our tests the cohesive energies of 22 transition metals missed by 0.4 eV per atom on average, and a compound carries its elements' errors in proportion.", "A label such as Cl1 counts that element's sites, in the structure's order.", "Our list of phases has no other structure of this formula, so none was compared.", "Its gap is called direct or indirect in the zone of the magnetic cell, which is twice as large as the crystal's primitive cell and folds its bands.", "Without a U, the gap in r²SCAN+rVV10 of a compound with moments on an open d shell can be several times too narrow.", "The magnetic orders were compared without spin–orbit coupling, which is strong on Os, and can change which is lowest.", "r²SCAN+rVV10 can choose the wrong magnetic order, or give one to a crystal that really has none."], "structure": {"cell": {"a": 5.763, "b": 6.783, "c": 11.186, "beta": 100.55}, "sites": [["K", "2e", 0.2314, 0.25, 0.4112], ["Os", "2e", 0.0556, 0.25, 0.7705], ["O", "2e", 0.4386, 0.25, 0.9774], ["N", "2e", 0.2842, 0.25, 0.8972], ["Cl", "2e", 0.7555, 0.25, 0.5935], ["Cl", "4f", 0.1594, 0.5049, 0.1544], ["Cl", "4f", 0.2397, 0.007, 0.6705]], "relaxed_in": "r²SCAN+rVV10", "before_relaxation": {"source": "a calculated one from the Open Quantum Materials Database", "space_group": "P2_1/m", "cell": {"a": 5.84, "b": 6.815, "c": 11.354, "beta": 102.2}, "sites": [["K", "2e", 0.2054, 0.25, 0.4106], ["Os", "2e", 0.105, 0.25, 0.7775], ["O", "2e", 0.4798, 0.25, 0.995], ["N", "2e", 0.3289, 0.25, 0.9091], ["Cl", "2e", 0.8096, 0.25, 0.5963], ["Cl", "4f", 0.1125, 0.5055, 0.1541], ["Cl", "4f", 0.2892, 0.0079, 0.6809]]}}, "values": {"formation_energy_eV_per_atom": -1.03, "energy_above_hull_meV_per_atom": 17, "cohesive_energy_eV_per_atom": 3.67, "band_gap_eV": 1.08, "gap_is_direct": false, "least_direct_gap_eV": 1.09, "density_g_per_cm3": 3.37, "volume_Å3_per_atom": 23.88, "magnetic_order": "antiferromagnetic", "kind_of_order_is_decided_in_this_method": true, "net_moment_μB_per_formula_unit": 0.0, "formation_energy_with_spin_orbit_eV_per_atom": -1.028, "band_gap_with_spin_orbit_eV": 1.01, "dimensions_of_bonding": 2, "is_polar": false, "nearest_neighbours_Å": {"O–N": 1.14, "Os–N": 1.75, "Os–Cl": 2.32, "K–Cl": 3.21}, "neighbours": {"K": "12 Cl at 3.21 to 3.77 Å [KCl₁₂ anticuboctahedron]", "Os": "1 N at 1.75 Å and 5 Cl (2 at 2.32, 2 at 2.35 and 1 at 2.38 Å) [OsNCl₅ octahedron, uneven bonds, angles 86 to 95°]", "O": "1 N at 1.14 Å", "N": "1 O at 1.14 Å and 1 Os at 1.75 Å (O–N–Os 178°)", "Cl1": "1 Os at 2.38 Å and 4 K (1 at 3.32, 2 at 3.39 and 1 at 3.71 Å)", "Cl2": "1 Os at 2.32 Å and 1 K at 3.31 Å", "Cl3": "1 Os at 2.35 Å and 3 K (1 at 3.21, 1 at 3.33 and 1 at 3.77 Å)"}, "lowest_mixture_of_other_formulas": [{"formula": "KOsCl6", "space_group": "C2/c", "share_of_atoms": 0.667, "formation_energy_eV_per_atom": -1.147, "structure_is_from": "our own calculations"}, {"formula": "OsO4", "space_group": "C2/c", "share_of_atoms": 0.139, "formation_energy_eV_per_atom": -1.022, "structure_is_from": "the Materials Project"}, {"formula": "N2", "space_group": "P4_2/mnm", "share_of_atoms": 0.111, "formation_energy_eV_per_atom": -0.047, "structure_is_from": "the Materials Project"}, {"formula": "KCl3", "space_group": "Pnma", "share_of_atoms": 0.056, "formation_energy_eV_per_atom": -1.281, "structure_is_from": "our own calculations"}, {"formula": "KCl", "space_group": "Fm-3m", "share_of_atoms": 0.028, "formation_energy_eV_per_atom": -2.288, "structure_is_from": "the Materials Project"}], "energy_above_that_mixture_meV_per_atom": 17, "lower_form_from_a_second_start": {"space_group": "P2_1/m", "cell": {"a": 5.942, "b": 6.726, "c": 11.361, "beta": 80.9}, "sites": [["K", "2e", 0.2018, 0.25, 0.3809], ["Os", "2e", 0.0948, 0.25, 0.7568], ["O", "2e", 0.4121, 0.25, 0.9254], ["N", "2e", 0.2881, 0.25, 0.8585], ["Cl", "2e", 0.8328, 0.25, 0.6212], ["Cl", "4f", 0.1287, 0.5022, 0.1408], ["Cl", "4f", 0.2941, 0.0053, 0.6339]]}}, "notes_on_the_results": {"notes": ["The strongest bonds, judged by their lengths, form layers, and the shortest contact between those is O–Cl at 3.27 Å.", "Started from a learned potential's guess instead, DFT relaxes the crystal into another form, with space group P2_1/m and 24.91 Å³ per atom, which is 4 meV per atom lower. That form is antiferromagnetic, with moments of up to 0.38 μB within atomic spheres.", "Neighbours in that form: K has 11 Cl at 3.22 to 3.44 Å. Os has 1 N at 1.75 Å and 5 Cl (2 at 2.33, 2 at 2.35 and 1 at 2.36 Å) [OsNCl₅ octahedron, angles 86 to 94°]. O has 1 N at 1.14 Å. N has 1 O at 1.14 Å and 1 Os at 1.75 Å (O–N–Os 179°). Cl1 and Cl3 have 1 Os at 2.35 to 2.36 Å and 3 K at 3.22 to 3.44 Å. Cl2 has 1 Os at 2.33 Å and 1 K at 3.30 Å.", "In that form the strongest bonds, judged by their lengths, form layers, and the shortest contact between those is O–Cl at 3.22 Å.", "The other values and the later notes are of the crystal, and not of that form.", "The formation energy is relative to bcc K, hcp Os, O₂ molecules, N₂ molecules and Cl₂ molecules."]}, "run_times": {"relaxation_and_ground_state": ["The learned potential PET-MAD, first guess at the structure, which DFT may not use (18 atoms): 19 s on 4 vCPUs (Intel Xeon).", "r²SCAN+rVV10 single point, 31 runs: from 5 s (18 atoms, 48 k-points, spin-polarised, light settings) to 32 s (36 atoms, 36 k-points, spin-polarised, light settings) on 16 vCPUs, summing to 7.6 min.", "r²SCAN+rVV10 relaxation, 8 runs (spin-polarised): from 11 s (18 atoms, 24 k-points, 7 steps) to 58 s (18 atoms, 48 k-points, 8 steps) on 16 vCPUs, summing to 4.7 min.", "r²SCAN+rVV10 single point with band energies, 4 runs (36 atoms, spin-polarised): from 16 s (8 k-points, bands at 17 k-points) to 4.7 min (56 k-points, bands at 105 k-points) on 16 vCPUs, summing to 8.4 min.", "r²SCAN+rVV10+SOC single point with band energies (36 atoms, 8 k-points, bands at 17 k-points): 99 s on 16 vCPUs (Intel Xeon).", "Together these used 6.0 vCPU-hours."]}}